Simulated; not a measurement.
{"formula": "PbTcF6", "space_group": "C2/m", "property": "Bader charges", "method": {"name": "r²SCAN, with Bader's analysis of the density", "program": "our DFT code", "known_error": "In our tests on over 100 crystals, our DFT code's and VASP's mean charges of an element differed by 0.01 e in the median, and by about 0.3 e at most, in perchlorates, where our DFT code's match a calculation with all the electrons."}, "notes": ["A Bader charge is not an oxidation state: in a salt it's usually smaller, and in an alloy it also counts how the atoms share the space.", "Our own script averages the atoms' charges, and gives any maximum of the density on a bond between two like atoms of a non-metal or metalloid to those atoms.", "The values leave out spin–orbit coupling.", "The remaining notes are on the crystal's structure and ground state.", "With spin–orbit coupling a gap in r²SCAN is usually too narrow, so it needn't be nearer the real one than the gap without.", "r²SCAN can choose the wrong magnetic order, or give one to a crystal that really has none."], "caution": "The crystal's structure or ground state is in some doubt; see the notes after the results.", "values": {"mean_charges_e": {"Pb": 1.71, "Tc": 2.44, "F": -0.69}, "mean_basin_volumes_Å3": {"Pb": 22.9, "Tc": 10.6, "F": 16.7}}, "structure": {"cell": {"a": 9.702, "b": 6.224, "c": 5.819, "beta": 122.89}, "sites": [["Pb", "2a", 0, 0, 0], ["Tc", "2d", 0, 0.5, 0.5], ["F", "4i", 0.278, 0, 0.4206], ["F", "8j", 0.0644, 0.28, 0.7769]], "relaxed_in": "r²SCAN", "starting_structure": "a calculated one from the Alexandria database"}, "ground_state": {"method": "r²SCAN", "program": "our DFT code", "energy_above_hull_meV_per_atom": 0, "magnetic_order": "antiferromagnetic"}, "notes_on_the_results": {"notes": ["The basins leave out 9% of the cell, where the density is under 0.001 electrons per bohr³.", "The remaining notes are on the crystal's structure and ground state.", "Without a U, the gap in r²SCAN of a compound with moments on an open d shell can be several times too narrow."]}, "run_times": {"this_property": ["Our DFT code, r²SCAN single point with Bader charges (16 atoms, 147 k-points, spin-polarised): 48 s on 16 vCPUs (Intel Xeon)."]}}